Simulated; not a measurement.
{"material": "Fd-3m HfMo₂(110) on C2/c Cu₆Sn₅(001)", "family": "joints between two conductors", "design": {"substrate": "Cu6Sn5", "film": "HfMo2", "fit": 1}, "method": "One abrupt interface between two stoichiometric slabs in vacuum, at 0 K, with the film strained to the substrate. Indices are on the axes of each space group's standard setting. Each crystal was relaxed beforehand in r²SCAN+rVV10 in VASP. The learned potential PET-MAD ranked its faces and endings, and with D3 chose the arrangement, and but for magnetic metals and some other magnets set the film's thinning and inner displacements and each slab's far face, which DFT holds as they are. r²SCAN+rVV10 in our DFT code (PAW, 480 eV, dipole correction) relaxed up to 6 Å on each side of the interface, and the same atoms of each slab alone, for up to three pairs of endings. The values are those of the pair with the highest work of separation less the cost of its two cuts, which is the potential's less what the bare slabs gain in DFT.", "check_against_measurements": {"summary": "The works were compared with published values for 30 pairs. The 6 pairs of solid elements, whose values rest on estimated surface energies, were 0.27 J/m² off (root mean square), but the 24 of a metal on a carbide, nitride or boride, mostly measured as liquid drops and then raised by 28% (the median by which the solid metals' calculated surface energies exceed their liquids' measured surface tensions), were 1.3 J/m² too high on average, and their differences hardly beat predicting none (1.15 against 1.26 J/m²). The work functions of 41 faces, nearly all of elements, were 0.31 eV off, and 0.11 eV too low on average. Works between other compounds, and the distance, are unchecked. About a fifth of the library was added after this comparison: most of its magnets, ordered alloys and semimetals, every crystal of over 24 atoms, and those with Pr, Nd or a noble gas.", "properties": {"work of separation": {"bar": "missed, with an error in a change of 1.18 J/m², against a bar of 0.45 and 1.44 for predicting no change", "least_change_taken_as_resolved": "1.45 J/m²"}, "contact potential": {"bar": "missed, with an error in a change of 0.41 eV, against a bar of 0.30 and 0.82 for predicting no change", "least_change_taken_as_resolved": "0.45 eV"}}}, "warnings": ["Nothing tests whether the two crystals would react, or whether this interface could be grown. Other faces, endings or oxygen contents can give very different values."], "caution": "Some of these results are doubtful; see the notes after them.", "substrate": {"formula": "Cu6Sn5", "space_group": "C2/c", "lattice_lengths_A": [10.944, 7.237, 9.824], "face": "(001)", "cells_in_the_ending": 1, "outer_planes_before_relaxing": "Cu, Sn at 0.3 Å, Cu at 0.9 Å, CuSn at 1.4 Å", "bare_work_function_eV": 4.48}, "film": {"formula": "HfMo2", "space_group": "Fd-3m", "lattice_lengths_A": [7.535, 7.535, 7.535], "face": "(110)", "cells_in_the_ending": 1, "outer_planes_before_relaxing": "Hf₂Mo₂, Mo₂ at 1.3 Å, Hf₂Mo₂ at 2.7 Å", "note": "The lattice lengths are the unstrained crystal's, and the bare levels the strained film's.", "bare_work_function_eV": 4.13}, "fit": "2 cells of HfMo₂(110) on 2 of Cu₆Sn₅(001), with [001] along [010], in 79.2 Å² and 126 atoms; the film is strained by +2.7% and −4.0% in the plane and +0.8% along its normal", "values": {"work_of_separation_J_per_m2": 3.55, "shortest_distance_across_A": 2.58, "contact_potential_eV": -0.34}, "standard_errors": {"contact_potential_eV": 0.06, "shortest_distance_across_A": 0.03}, "definitions": {"work_of_separation_J_per_m2": "The energy to part the interface into two relaxed slabs, with the film still strained.", "shortest_distance_across_A": "The shortest distance between an atom of the substrate and one of the film.", "contact_potential_eV": "The film's work function less the substrate's, on the bare faces that join.", "standard_errors": "Rough allowances for tied endings, a field in a slab, charge in r²SCAN's bands or a semimetal's gap on the k-mesh. They aren't statistical, and leave out the method's own error."}, "search": ["the learned potential PET-MAD, with D3's dispersion, relaxed 96 placings of 9 pairs of endings, and has a work of separation of 3.58 J/m² for this one", "Cu₆Sn₅ ends, before relaxing and in one cell of its face, in Cu, Sn at 0.3 Å, Cu at 0.9 Å, CuSn at 1.4 Å", "HfMo₂ ends, before relaxing and in one cell of its face, in Hf₂Mo₂, Mo₂ at 1.3 Å, Hf₂Mo₂ at 2.7 Å"], "other_endings": ["in the same DFT with HfMo₂ ending in Mo, Hf₂Mo₂ at 1.3 Å, Mo₂ at 2.7 Å, which ranks 0.02 J/m² behind: contact potential −0.38 eV and work of separation 3.56 J/m² (its joined cell's furthest atom, of Cu, moved 1.45 Å; less sure, for a rearranged joined cell)", "in the same DFT with Cu₆Sn₅ ending in Cu, CuSn at 0.9 Å, Sn at 1.3 Å, Cu at 2.1 Å and HfMo₂ ending in Mo, Hf₂Mo₂ at 1.3 Å, Mo₂ at 2.7 Å, which ranks 0.07 J/m² behind: contact potential −0.46 eV and work of separation 3.55 J/m² (its joined cell's furthest atom, of Cu, moved 2.41 Å; less sure, for a rearranged joined cell and a rearranged bare slab)", "another pair of endings ties with the first, in this ranking or in the potential's alone, so its values could have come first"], "bonding": "shortest distance across 2.58 Å (Mo–Cu, the film's atom first); contacts within 1.17 times their covalent radii and 0.7 Å of both atoms' shortest: Mo–Cu 15.2 per nm² at 2.58–3.05 Å, Hf–Cu 16.4 per nm² at 2.70–3.37 Å, Mo–Sn 10.1 per nm² at 2.74–3.14 Å, Hf–Sn 12.6 per nm² at 2.96–3.50 Å", "structure": {"cell_A": [[-3.992, 6.036, 0.0], [-9.128, -6.036, 0.0], [0.0, 0.0, 40.32]], "symbols": "Sn Cu Sn Cu Sn Cu Cu Sn Cu Sn Cu Sn Cu Sn Cu Sn Cu Cu Sn Cu Sn Cu Sn Cu Sn Cu Sn Cu Cu Sn Cu Sn Cu Sn Cu Sn Cu Sn Cu Cu Sn Cu Sn Cu Sn Cu Sn Cu Sn Cu Cu Sn Cu Sn Cu Sn Cu Sn Cu Sn Cu Cu Sn Cu Sn Cu Mo Mo Hf Hf Mo Mo Mo Mo Hf Hf Mo Mo Mo Mo Hf Hf Mo Mo Mo Mo Hf Hf Mo Mo Mo Mo Hf Hf Mo Mo Mo Mo Hf Hf Mo Mo Mo Mo Hf Hf Mo Mo Mo Mo Hf Hf Mo Mo Mo Mo Hf Hf Mo Mo Mo Mo Hf Hf Mo Mo", "substrate_atoms": 66, "positions_from_the_learned_potential_A": [[-7.54, -2.24, 6.84], [-4.71, 1.24, 7.29], [-10.89, -1.47, 7.2], [-6.66, -0.07, 8.09], [-2.3, 1.53, 8.21], [-8.73, -1.16, 9.03], [-4.38, 0.04, 9.48], [-8.46, -3.82, 9.44], [-10.7, -2.48, 9.88], [-3.92, 4.69, 10.45], [-3.43, 2.07, 10.76], [-9.51, -0.52, 11.57], [-5.34, 0.81, 11.82], [-10.27, -3.86, 12.11], [-7.22, -0.47, 12.88], [-4.18, 2.92, 13.21], [-9.12, -1.91, 13.8], [-8.86, -4.45, 14.25], [-11.41, -0.59, 14.25], [-1.96, 2.83, 14.71], [-1.77, 0.19, 15.29], [-4.07, 1.63, 15.56], [-8.96, -3.07, 16.66], [-6.1, 0.42, 16.56], [-3.13, 3.76, 16.79], [-7.87, -0.86, 17.8], [-3.83, 0.32, 17.83], [-11.53, -1.28, 19.03], [-8.68, -4.91, 18.83], [-1.98, 2.03, 19.24], [-4.62, 3.12, 18.97], [-9.17, -1.62, 20.08], [-4.7, 1.12, 20.37], [-4.97, 3.8, 6.84], [-7.28, -4.79, 7.29], [-4.33, -1.47, 7.2], [-4.1, 5.97, 8.09], [-8.86, 1.53, 8.21], [-2.17, -1.16, 9.03], [-10.94, 0.04, 9.48], [-5.89, 2.22, 9.44], [-4.14, -2.48, 9.88], [-6.49, -1.35, 10.45], [-9.99, 2.07, 10.76], [-2.95, -0.52, 11.57], [-7.9, -5.23, 11.82], [-7.71, 2.18, 12.11], [-4.65, 5.57, 12.88], [-6.75, -3.11, 13.21], [-6.55, 4.13, 13.8], [-6.29, 1.59, 14.25], [-4.85, -0.59, 14.25], [-8.52, 2.83, 14.71], [-8.4, 0.12, 15.32], [-6.59, -4.36, 15.58], [-6.39, 3.18, 16.48], [-12.44, 0.32, 16.54], [-5.63, -2.28, 17.0], [-1.31, -0.73, 17.72], [-10.06, 0.74, 18.12], [-3.21, -1.46, 19.55], [-5.84, -1.01, 19.39], [-6.87, 1.55, 18.95], [-8.87, 2.58, 20.25], [-4.53, 5.33, 20.27], [-7.14, -3.08, 19.13], [-4.66, 1.11, 33.48], [-4.37, 5.63, 33.48], [-6.16, 3.38, 32.3], [-2.88, 3.37, 32.29], [-2.53, 0.35, 32.35], [-4.81, -1.16, 32.35], [-4.37, 5.61, 30.99], [-4.68, 1.13, 30.99], [-1.89, 1.87, 29.67], [-3.17, -1.16, 29.67], [-6.81, 1.86, 29.65], [-4.53, 3.37, 29.65], [-4.67, 1.11, 28.34], [-4.38, 5.63, 28.34], [-6.17, 3.37, 26.99], [-2.89, 3.37, 26.99], [-2.53, 0.35, 26.99], [-4.82, -1.16, 26.99], [-4.37, 5.63, 25.68], [-4.68, 1.12, 25.7], [-1.87, 1.87, 24.35], [-3.17, -1.16, 24.38], [-6.81, 1.84, 24.31], [-4.52, 3.37, 24.31], [-4.68, 1.1, 23.02], [-4.39, 5.65, 22.99], [-6.19, 3.27, 21.71], [-2.86, 3.33, 21.75], [-2.62, 0.32, 21.77], [-4.76, -1.2, 21.76], [-9.23, -1.91, 33.48], [-8.93, 2.62, 33.48], [-10.73, 0.36, 32.3], [-7.45, 0.35, 32.29], [-7.09, -2.67, 32.35], [-9.38, -4.18, 32.35], [-8.94, 2.6, 30.99], [-9.25, -1.89, 30.99], [-6.46, -1.15, 29.67], [-7.74, -4.18, 29.67], [-11.37, -1.16, 29.65], [-9.09, 0.35, 29.65], [-9.23, -1.91, 28.34], [-8.95, 2.62, 28.34], [-10.73, 0.35, 26.99], [-7.45, 0.35, 26.99], [-7.1, -2.67, 26.99], [-9.38, -4.17, 26.99], [-8.95, 2.59, 25.68], [-9.24, -1.9, 25.66], [-6.46, -1.17, 24.37], [-7.75, -4.15, 24.31], [-11.37, -1.13, 24.25], [-9.11, 0.36, 24.25], [-9.23, -1.88, 22.92], [-8.93, 2.59, 22.95], [-10.82, 0.48, 21.53], [-7.39, 0.34, 21.71], [-6.99, -2.59, 21.69], [-9.36, -4.13, 21.57]], "relaxed_positions_A": [[-7.54, -2.24, 6.84], [-4.71, 1.24, 7.29], [-10.89, -1.47, 7.2], [-6.66, -0.07, 8.09], [-2.3, 1.53, 8.21], [-8.73, -1.16, 9.03], [-4.38, 0.04, 9.48], [-8.46, -3.82, 9.44], [-10.7, -2.48, 9.88], [-3.92, 4.69, 10.45], [-3.43, 2.07, 10.76], [-9.51, -0.52, 11.57], [-5.34, 0.81, 11.82], [-10.27, -3.86, 12.11], [-7.22, -0.47, 12.88], [-4.18, 2.92, 13.21], [-9.12, -1.91, 13.8], [-8.86, -4.45, 14.25], [-11.41, -0.59, 14.25], [-1.96, 2.83, 14.71], [-1.76, 0.18, 15.29], [-4.05, 1.62, 15.57], [-8.92, -3.08, 16.61], [-6.07, 0.4, 16.56], [-3.14, 3.74, 16.81], [-7.87, -0.87, 17.78], [-3.8, 0.33, 17.87], [-11.57, -1.18, 19.02], [-8.69, -4.83, 18.85], [-2.01, 2.09, 19.27], [-4.63, 3.19, 19.09], [-9.21, -1.58, 20.14], [-4.74, 1.17, 20.43], [-4.97, 3.8, 6.84], [-7.28, -4.79, 7.29], [-4.33, -1.47, 7.2], [-4.1, 5.97, 8.09], [-8.86, 1.53, 8.21], [-2.17, -1.16, 9.03], [-10.94, 0.04, 9.48], [-5.89, 2.22, 9.44], [-4.14, -2.48, 9.88], [-6.49, -1.35, 10.45], [-9.99, 2.07, 10.76], [-2.95, -0.52, 11.57], [-7.9, -5.23, 11.82], [-7.71, 2.18, 12.11], [-4.65, 5.57, 12.88], [-6.75, -3.11, 13.21], [-6.55, 4.13, 13.8], [-6.29, 1.59, 14.25], [-4.85, -0.59, 14.25], [-8.52, 2.83, 14.71], [-8.39, 0.12, 15.3], [-6.57, -4.37, 15.58], [-6.35, 3.15, 16.46], [-12.39, 0.3, 16.59], [-5.63, -2.26, 17.0], [-1.29, -0.78, 17.71], [-10.02, 0.81, 18.22], [-3.19, -1.45, 19.6], [-5.82, -0.97, 19.41], [-6.86, 1.61, 18.97], [-8.9, 2.52, 20.32], [-4.53, 5.4, 20.32], [-7.16, -2.99, 19.16], [-4.69, 1.13, 33.56], [-4.4, 5.66, 33.57], [-6.19, 3.4, 32.38], [-2.91, 3.39, 32.38], [-2.56, 0.37, 32.44], [-4.84, -1.14, 32.43], [-4.4, 5.64, 31.07], [-4.71, 1.15, 31.07], [-1.92, 1.89, 29.75], [-3.2, -1.14, 29.76], [-6.84, 1.88, 29.73], [-4.56, 3.39, 29.74], [-4.7, 1.13, 28.42], [-4.41, 5.66, 28.42], [-6.2, 3.39, 27.07], [-2.92, 3.39, 27.08], [-2.56, 0.37, 27.07], [-4.84, -1.13, 27.07], [-4.41, 5.66, 25.74], [-4.7, 1.13, 25.76], [-1.9, 1.88, 24.38], [-3.2, -1.14, 24.4], [-6.84, 1.87, 24.37], [-4.55, 3.39, 24.39], [-4.7, 1.12, 23.06], [-4.42, 5.68, 23.05], [-6.19, 3.32, 21.77], [-2.89, 3.37, 21.79], [-2.64, 0.34, 21.8], [-4.78, -1.18, 21.76], [-9.26, -1.88, 33.56], [-8.96, 2.64, 33.57], [-10.76, 0.38, 32.38], [-7.47, 0.38, 32.38], [-7.12, -2.65, 32.44], [-9.4, -4.15, 32.43], [-8.96, 2.62, 31.07], [-9.27, -1.87, 31.07], [-6.48, -1.13, 29.75], [-7.76, -4.15, 29.76], [-11.4, -1.14, 29.73], [-9.12, 0.38, 29.74], [-9.26, -1.89, 28.42], [-8.98, 2.64, 28.42], [-10.76, 0.37, 27.07], [-7.48, 0.37, 27.08], [-7.12, -2.65, 27.07], [-9.41, -4.15, 27.07], [-8.98, 2.62, 25.74], [-9.26, -1.88, 25.71], [-6.47, -1.16, 24.39], [-7.78, -4.13, 24.35], [-11.4, -1.11, 24.33], [-9.13, 0.38, 24.33], [-9.26, -1.85, 22.96], [-8.96, 2.61, 23.01], [-10.86, 0.5, 21.6], [-7.41, 0.35, 21.74], [-7.02, -2.57, 21.71], [-9.4, -4.1, 21.62]], "largest_force_eV_per_A": 0.07}, "notes_on_the_results": {"warnings": ["The joined cell has rearranged, moving an atom of Cu in Cu₆Sn₅ by 2.2 Å, and another search could end elsewhere."]}, "run_times": ["structure search with the learned potential PET-MAD and D3 (126 atoms): 470 s on 16 vCPUs (AMD EPYC).", "r²SCAN+rVV10 relaxation of a slab in our DFT code, 7 runs (60 to 126 atoms): 48 to 686 s each on 16 vCPUs (AMD EPYC, Intel Xeon).", "r²SCAN+rVV10 single point of a slab in our DFT code, 3 runs (126 atoms): 285 to 537 s each on 60 vCPUs (Intel Xeon).", "r²SCAN+rVV10 single point of a slab in our DFT code, 4 runs (60 to 66 atoms): 103 to 170 s each on 16 vCPUs (AMD EPYC, Intel Xeon)."]}